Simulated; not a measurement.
{"film": "amorphous InGaZnO₄ of low density (5.24 g/cm³)", "defect": "a proton", "series": "Protons in whole cells of amorphous In–Ga–Zn oxides, from film to film", "method": "Plane-wave PAW DFT in our DFT code, at the one k-point (¼, ¼, ¼) and at the film's own fixed lattice. r²SCAN found the structures, with the middle of a smooth cutoff at 330 eV in the searches and then at 540 eV. HSE06, DD-PBE0 and HISS are single points at those structures, at 510 eV. DD-PBE0 has 1/ε∞ = 0.307 of exact exchange, by the film's calculated ε∞, and HISS is a double range-separated hybrid. An even number of electrons was relaxed without spin, and then tested for a lower magnetic state in r²SCAN, but not in the hybrids. \"HSE06, relaxed\" has each structure converged again in HSE06. The search alone was at the k-point (½, ½, ½). A site is named by the metals about its O in the perfect film. The proton was relaxed from three starts on every O, and from more on the lower ones, with no anneal of the film. The hydride was relaxed in holes throughout the cell, and again about the lowest. A minimum or a hop wasn't kept if its atoms that move over 0.5 Å are 20 or more, and form a chain across the cell, and so join their own images. A glass can relax for good when it's disturbed. So at low or limiting minima the defect was undone and the film relaxed, and any gain of over 0.05 eV was added back there, and at each minimum that is nearer to that film than to the first. That test can miss a gain, so a low site may still owe some of its depth to one. It can also find a gain that a form hadn't taken, which puts that form too high. At −1, H was also searched throughout the cell as a hydroxyl beside two electrons that metals trap, mostly by drawing two metals together as the O between them made way. That search was at (¼, ¼, ¼), and passed over any form whose undoing left the glass itself lower. Each such form has its own correction for images. It had no hops, so how fast it arises is unknown. Hops between those minima were then tried in rounds, the likeliest to carry the flow first, by nudged elastic bands or from guessed saddles, and each saddle was converged and relaxed down both sides. It gets the lesser of their gains, and lies no lower than either. A converged elastic band also joins its own ends, at its top, and a low one that failed to was run longer, with twice the images. A band can step over a narrow saddle or a gain, or pass through a minimum or a hop that spans the cell, and so may join its ends too low. The search paired only minima whose O lie within 3.5 Å in the perfect film, and tried at most two hops between two O. But the film can shift two O together, so a last stage also allowed pairs whose O lie further apart, and any hop that was guessed to be low. It tried those that were likely to lower the way across, in up to six rounds. The long-range barrier is the top of the lowest way that was found from a site to its own periodic image, over the cell's lowest site, without the zero-point energy. The diffusivity D is that of one defect in equilibrium on the whole periodic network, as the mean of three axes. The search aims at the lowest way in any direction, so D is often that of one channel, which repeats from cell to cell. Rates are from harmonic transition-state theory with quantum modes and no thermal expansion, times Skodje and Truhlar's tunnelling factor for a parabolic barrier. A prefactor is one saddle's rate divided by exp(−barrier/kT), so it includes the zero-point energy, which the barrier leaves out. Every method's rate has r²SCAN's prefactor, in which any other mode within 15 cm⁻¹ of zero counts as 15. The modes are the whole cell's, at the search's settings. A site's share of the time includes its vibrations' free energy, and a rate from the lowest site counts only for that site's share. Only the sites and saddles that matter most were converged at 540 eV, and have their own hybrids and modes. The rest keep the search's energies, moved as those moved on average, though a hybrid can reorder them by a few tenths of an eV. A linear fit of ours, of the hybrids' energies to interatomic distances, then picked any further minima of charge +1 that a hybrid might put under the lowest, and up to three of those were converged too. One was passed over if it lay in another relaxed film, or if its own or a neighbour's undoing showed a gain in r²SCAN, or by that fit one of over half its depth in a hybrid. No value is the fit's. It also picked saddles to converge, where their assumed heights made a hybrid's way across seem too low or too high. A step's free energy is never taken as lower than that of either end. Where unconverged minima more than halved D in that way, the weightiest were converged too. A missed hop would make D too low, and a missed deeper site too high. A real film also has rarer and deeper sites than one cell, and other defects that trap, so fewer defects should move more slowly there. A formation energy has the Fermi level at the same method's conduction edge, with the atoms at rest, counts O from ½O₂ and H from ½H₂, and has Kumagai and Oba's correction for a charge's images, as the mean over the cell's converged structures at that charge. The level is the Fermi level at which the lowest forms that were found at the two charges tie, wherever they lie in the cell. It's counted from that edge, so one in the gap is negative. D at the edge is for the Fermi level at the conduction edge, if the proton freely becomes the cell's lowest hydride or, where that was searched, its lowest hydroxyl beside two trapped electrons, which are assumed not to move. It counts H's own three modes in each. A hydride can in fact hop, which may raise it by several decades where the (+1/−1) level is in the gap, while a lower form at −1 would lower it. In, Ga and Zn count as bonded to O within 2.65, 2.35 and 2.5 Å, and to H within 2.45, 2.2 and 2.25. A bond to O is broken or made if it passes that by 0.15 Å on both sides.", "film's_making": "The film is modelled by 8 cubic, periodic and stoichiometric cells of 168 atoms, with no surface and no hydrogen of their own. A learned potential cooled each from a melt, at 10 K/ps from 1,900 to 700 K, in a swollen box that it then released, which left it less dense, with wider voids. r²SCAN relaxed the cells to zero pressure, though a cube keeps a shear stress of about 1 GPa, and aged them: it put a vacancy (neutral, and +2) or a proton at each O, or a hydride beside each metal atom, relaxed, undid that and relaxed again, and kept any form that was over 0.04 eV lower with no O–O or metal–metal bond. A wider search can still find lower ones. A sputtered or ALD film isn't made so, and its structure may differ.", "known_errors": "In six cells of different compositions, r²SCAN's search went on with more starts at every O and about 70% more hops, but within its limits on which minima it pairs. That moved the barrier by at most 0.04 eV (3%), and D at 300 °C by at most 0.4 of a decade. An anneal by a learned potential, of 32 ps at up to 900 K, then led to a deeper site in two, by 0.12 and 0.18 eV (9 and 15% of the barrier, and about a decade in D), or in all six, by up to 0.5, if changes that span the cell count. In 14 cells the lowest site and the two weightiest saddles were converged again in a cell eight times as large, in r²SCAN at the lower cutoff and with no new search. The heights of 27 saddles moved by 0.12 eV (root mean square; 9% of the mean barrier), and by up to 0.3, while 1 didn't converge. None of those cells was of lowered density. Some of a site's depth in a hybrid may be a gain of the film's that r²SCAN lacks. The remaining tests were of single hops in such films. At the full cutoff and with opposite finite differences, 12 hops' r²SCAN prefactors moved by 0.08 of a decade (root mean square; 20%), but the harmonic approximation itself wasn't tested. At the same structures, 31 r²SCAN barriers differed in VASP by 0.05 eV (root mean square; 6%). Against the RPA at the same structures, 36 barriers of defects with H were on average 12% lower in r²SCAN, and 7 to 8% in HSE06 and DD-PBE0, while HISS's scattered by 12%. For 24 of bare vacancies, the root mean square difference was 5% in HSE06 and DD-PBE0, 10% in r²SCAN and 14% in HISS.", "lab_check": "For H⁺ in crystalline In₂O₃, HSE06's diffusivity at 450 °C was 6 times the measured one, within our bar of 30 times, but its activation energy was 44% (0.21 eV) too high, which misses our bar of 25%. In amorphous InGaZnO₄, HSE06's diffusivity (a geometric mean of eight cells) was off from four measured ones by a factor of 12 (from the logarithms' root mean square), within the bar of 30, being about 12 times too low at 100 °C and 19 times too high at 400. Its activation energy was 54% (0.44 eV) over the slope through those four, which misses the bar of 25%, and the other methods' were 46 to 68% over. The search was widened after the first comparison, in which HSE06 had a factor of 14 and 61%. The four are from one study, by way of a later paper's figure, of films rich in H whose ratio we took to be 1:1:1, and don't lie on one line: deuterium's slope up to 200 °C is 0.89 eV, and H's from 300 °C is 1.29. In crystalline ZnO, where we set no bar as measured slopes disagree, HSE06's diffusivity at 300 °C was about 85 times two measured ones, which traps may lower. Models of films' anneals and transistors' drift that were built on like calculations have missed their tests against measurements.", "cell": {"name": "cell 6", "atoms": "In24 Ga24 Zn24 O96", "side_Å": 13.49, "film's_density_g/cm³": 5.24, "defects_per_cm³": "4e+20"}, "search": "432 relaxations and 468 tried hops (18 of them in the last stage) gave 391 minima and 390 saddles that were kept. Of those, 5 sites and 17 tops were converged at 540 eV and kept, which in r²SCAN at 300 °C have 99% of the defect's time and 71% of the resistance. The main ones are given.", "lowest_sites": [{"site": "O 125 (GaZn2)", "hydrogen": [{"nearest_O_Å": 0.977, "next_O_Å": 1.93, "between_those_O_Å": 2.8, "nearest_O's_metals": "Ga at 1.87 Å (4 O), Zn at 2.00 Å (4 O)", "Bader_charge_e": 0.61}], "film's_change": {"furthest_move": "Zn by 2.57 Å", "move_over_0.5_Å": "2 Zn, 1 In and 1 O", "bonds_broken": "1 In–O, 1 Ga–O and 6 Zn–O", "bonds_made": "1 In–O and 5 Zn–O"}, "over_the_lowest_eV": {"r²SCAN": 0.0, "HSE06": 0.0, "DD-PBE0": 0.05, "HISS": 0.16, "HSE06, relaxed": 0.0}, "share_of_the_defect's_time_in_r²SCAN": {"100 °C": "54%", "400 °C": "49%"}, "notes": ["Here or in a minimum beside it the film itself has relaxed for good, for which 0.09 eV, from the search, was added to every method's energy."]}, {"site": "O 125 (GaZn2)", "hydrogen": [{"nearest_O_Å": 0.978, "next_O_Å": 1.84, "between_those_O_Å": 2.66, "nearest_O's_metals": "Ga at 1.87 Å (4 O), Zn at 1.99 Å (4 O)", "Bader_charge_e": 0.62}], "film's_change": {"furthest_move": "Zn by 2.62 Å", "move_over_0.5_Å": "2 Zn, 1 In and 1 O", "bonds_broken": "1 In–O, 1 Ga–O and 6 Zn–O", "bonds_made": "1 In–O and 5 Zn–O"}, "over_the_lowest_eV": {"r²SCAN": 0.0, "HSE06": 0.0, "DD-PBE0": 0.05, "HISS": 0.16, "HSE06, relaxed": 0.0}, "share_of_the_defect's_time_in_r²SCAN": {"100 °C": "44%", "400 °C": "38%"}, "notes": ["Here or in a minimum beside it the film itself has relaxed for good, for which 0.09 eV, from the search, was added to every method's energy."]}, {"site": "O 162 (InZn2)", "hydrogen": [{"nearest_O_Å": 0.966, "next_O_Å": 2.39, "between_those_O_Å": 2.86, "nearest_O's_metals": "Zn at 1.96 Å (4 O), In at 2.13 Å (5 O)", "Bader_charge_e": 0.6}], "film's_change": {"furthest_move": "Zn by 0.80 Å", "move_over_0.5_Å": "1 Zn and 1 O", "bonds_broken": "2 Zn–O"}, "over_the_lowest_eV": {"r²SCAN": 0.16, "HSE06": 0.01, "DD-PBE0": 0.0, "HISS": 0.0, "HSE06, relaxed": 0.01}, "share_of_the_defect's_time_in_r²SCAN": {"100 °C": "0%", "400 °C": "2%"}}], "lowest_way_across_in_r²SCAN": {"steps": 14, "sites": "O 87 (InGaZn2), O 164 (In2Zn2), O 119 (In2Ga), O 74 (Ga2Zn), O 106 (InZn2), O 77 (InGaZn), O 110 (InGaZn), O 87 (InGaZn2)"}, "limiting_steps": [{"step": "the proton moves to another O", "top": "a saddle", "sites": ["InZn2", "InGaZn"], "H_moves_Å": 2.42, "film's_change": {"furthest_move": "Zn by 0.74 Å", "move_over_0.5_Å": "1 Zn and 1 O", "bonds_made": "2 Zn–O"}, "hydrogen": [{"nearest_O_Å": 1.238, "next_O_Å": 1.27, "between_those_O_Å": 2.45, "nearest_O's_metals": "Ga at 1.83 Å (4 O), Zn at 1.92 Å (4 O)", "Bader_charge_e": 0.61}], "atoms_within_3.5_Å_of_the_moving_H_xyz": "H 0.00 0.00 0.00; O 0.06 1.11 0.54; O 0.09 -0.85 -0.94; Ga 1.34 1.79 -0.58; In -1.15 0.41 -2.17; Zn 2.25 -0.89 -0.88; O 0.68 1.40 -2.27; O 2.84 0.82 -0.17; Zn -0.09 1.94 2.27; Zn -0.52 -2.56 -1.84; O -2.46 1.77 -1.07", "imaginary_wavenumber_cm⁻¹": 1203, "over_the_lowest_site_eV": {"r²SCAN": 1.61, "HSE06": 1.5, "DD-PBE0": 1.56, "HISS": 1.67, "HSE06, relaxed": 1.51}, "prefactor_from_r²SCAN's_lowest_site_THz": {"100 °C": 960.0, "200 °C": 320.0, "300 °C": 170.0, "400 °C": 110.0}, "share_of_the_network's_resistance_in_r²SCAN": {"100 °C": "24%", "400 °C": "16%"}}, {"step": "the proton moves to another O", "top": "a saddle", "sites": ["InGaZn", "InZn2"], "H_moves_Å": 2.88, "film's_change": {"furthest_move": "Zn by 1.15 Å", "move_over_0.5_Å": "1 Zn", "bonds_broken": "1 Zn–O", "bonds_made": "1 Zn–O"}, "hydrogen": [{"nearest_O_Å": 1.218, "next_O_Å": 1.28, "between_those_O_Å": 2.49, "nearest_O's_metals": "Zn at 1.98 Å (4 O), In at 2.07 Å (5 O), Zn at 2.09 Å (4 O)", "Bader_charge_e": 0.59}], "atoms_within_3.5_Å_of_the_moving_H_xyz": "H 0.00 0.00 0.00; O 0.31 1.05 0.53; O -0.47 -1.00 -0.63; Ga -1.62 0.18 -1.51; Zn 1.33 1.55 -1.09; Zn -1.20 -1.90 0.95; In 1.08 0.18 2.24; O 2.14 -1.14 0.95; O -0.55 1.64 -1.99; O -2.50 0.95 -0.10; Zn -1.24 2.37 0.07; O -0.54 -1.10 2.78; O 3.16 1.03 -0.68", "imaginary_wavenumber_cm⁻¹": 1010, "over_the_lowest_site_eV": {"r²SCAN": 1.58, "HSE06": 1.61, "DD-PBE0": 1.65, "HISS": 1.83, "HSE06, relaxed": 1.6}, "prefactor_from_r²SCAN's_lowest_site_THz": {"100 °C": 80.0, "200 °C": 32.0, "300 °C": 19.0, "400 °C": 13.0}, "share_of_the_network's_resistance_in_r²SCAN": {"100 °C": "11%", "400 °C": "7%"}}, {"step": "the proton moves to another O, with its O–H bond whole at the top", "top": "a saddle", "sites": ["In3Zn", "In2Ga"], "H_moves_Å": 1.59, "film's_change": {"furthest_move": "O by 0.70 Å", "move_over_0.5_Å": "2 O and 1 In", "bonds_broken": "1 In–O", "bonds_made": "2 Zn–O"}, "hydrogen": [{"nearest_O_Å": 1.055, "next_O_Å": 1.52, "between_those_O_Å": 2.47, "nearest_O's_metals": "Ga at 1.93 Å (4 O), In at 2.20 Å (5 O), In at 2.20 Å (5 O)", "Bader_charge_e": 0.63}], "atoms_within_3.5_Å_of_the_moving_H_xyz": "H 0.00 0.00 0.00; O -0.07 0.33 1.00; O 0.23 0.42 -1.45; In 1.08 1.89 -0.05; In -1.90 -0.68 1.66; O -2.57 0.72 -0.36; Ga 0.70 0.88 2.68; O 2.88 0.76 -0.03; In -1.70 0.83 -2.30; O -0.57 -2.18 2.07; O 2.37 -2.17 0.48; In 0.80 -1.11 -3.00; Zn 1.41 -1.97 2.32; Ga 3.20 -0.95 -0.63; O -1.82 -2.86 -0.64; O 1.38 2.46 2.03", "imaginary_wavenumber_cm⁻¹": 194, "over_the_lowest_site_eV": {"r²SCAN": 1.57, "HSE06": 1.56, "DD-PBE0": 1.61, "HISS": 1.75, "HSE06, relaxed": 1.56}, "prefactor_from_r²SCAN's_lowest_site_THz": {"100 °C": 47.0, "200 °C": 33.0, "300 °C": 26.0, "400 °C": 22.0}, "share_of_the_network's_resistance_in_r²SCAN": {"100 °C": "7%", "400 °C": "9%"}}, {"step": "the proton moves to another O, with its O–H bond whole at the top", "top": "a saddle", "sites": ["GaZn2", "InGaZn2"], "H_moves_Å": 2.06, "film's_change": {"furthest_move": "Zn by 0.81 Å", "move_over_0.5_Å": "2 Zn", "bonds_broken": "2 Zn–O", "bonds_made": "1 In–O and 1 Zn–O"}, "hydrogen": [{"nearest_O_Å": 1.063, "next_O_Å": 1.43, "between_those_O_Å": 2.44, "nearest_O's_metals": "Ga at 2.06 Å (5 O), Zn at 2.08 Å (5 O), In at 2.26 Å (5 O), Zn at 2.48 Å (5 O)", "Bader_charge_e": 0.61}], "atoms_within_3.5_Å_of_the_moving_H_xyz": "H 0.00 0.00 0.00; O 0.41 -0.91 -0.37; O -0.04 1.22 0.74; Zn 0.53 -0.95 1.71; Ga 0.93 1.90 -0.66; Zn -0.92 -0.28 -2.36; O 0.07 1.42 -2.21; Ga 2.46 -0.96 -0.51; O 2.52 0.92 -0.67; O 2.50 -1.00 1.38; Zn -1.10 2.36 1.88; In 0.32 -3.14 -0.67; O -0.80 -1.36 2.89; O -0.63 -2.32 -2.38", "imaginary_wavenumber_cm⁻¹": 83, "over_the_lowest_site_eV": {"r²SCAN": 1.56, "HSE06": 1.49, "DD-PBE0": 1.48, "HISS": 1.55, "HSE06, relaxed": 1.48}, "prefactor_from_r²SCAN's_lowest_site_THz": {"100 °C": 14.0, "200 °C": 12.0, "300 °C": 9.9, "400 °C": 8.7}, "share_of_the_network's_resistance_in_r²SCAN": {"100 °C": "3%", "400 °C": "6%"}, "sets_the_barrier_in": ["HISS"]}, {"step": "the proton turns on its O", "top": "a saddle", "sites": ["InGaZn2"], "H_moves_Å": 2.4, "film's_change": {"furthest_move": "O by 0.51 Å", "move_over_0.5_Å": "1 O"}, "hydrogen": [{"nearest_O_Å": 0.962, "next_O_Å": 2.36, "between_those_O_Å": 3.16, "nearest_O's_metals": "Ga at 1.93 Å (4 O), Zn at 2.04 Å (5 O)", "Bader_charge_e": 0.51}], "atoms_within_3.5_Å_of_the_moving_H_xyz": "H 0.00 0.00 0.00; O -0.11 0.15 -0.94; Zn -1.46 -0.03 1.51; Ga 1.32 -0.96 -1.63; O -0.40 -1.67 1.62; Zn -0.90 2.03 -1.02; O 0.40 0.94 2.28; In 1.52 -0.96 1.82; O 1.65 -2.07 -0.18; O -1.62 2.12 0.93; O -2.81 -1.16 0.31; O 2.61 0.28 -1.94; Ga -0.08 2.71 1.94; Zn -1.66 -2.85 0.63; O 0.83 2.73 -1.88", "imaginary_wavenumber_cm⁻¹": 471, "over_the_lowest_site_eV": {"r²SCAN": 1.45, "HSE06": 1.45, "DD-PBE0": 1.46, "HISS": 1.6, "HSE06, relaxed": 1.45}, "prefactor_from_r²SCAN's_lowest_site_THz": {"100 °C": 0.64, "200 °C": 0.69, "300 °C": 0.73, "400 °C": 0.76}, "share_of_the_network's_resistance_in_r²SCAN": {"100 °C": "6%", "400 °C": "4%"}, "sets_the_barrier_in": ["r²SCAN", "HSE06", "DD-PBE0", "HSE06, relaxed"]}], "long-range_barrier_eV": {"r²SCAN": 1.45, "HSE06": 1.46, "DD-PBE0": 1.46, "HISS": 1.55, "HSE06, relaxed": 1.45}, "its_range_across_methods": {"eV": 0.1, "percent_of_their_mean": 7}, "that_barrier_plus_the_lowest_site's_formation_energy_eV": {"r²SCAN": 0.37, "HSE06": 0.6, "DD-PBE0": 1.11, "HISS": 0.92, "HSE06, relaxed": 0.64}, "level_(+1/−1)_between_the_lowest_forms,_with_H⁻_alone_at_−1,_from_the_conduction_edge_eV": {"r²SCAN": 0.72, "HSE06": 0.54, "DD-PBE0": 0.02, "HISS": 0.22, "HSE06, relaxed": 0.5}, "that_level_with_the_lower_of_H⁻_and_a_hydroxyl_beside_two_trapped_electrons_eV": {"r²SCAN": 0.53, "HSE06": 0.29, "DD-PBE0": -0.2, "HISS": 0.05, "HSE06, relaxed": 0.25}, "methods_agree_on_that_one's_sign": false, "diffusivity": {"100 °C": {"log10_of_D_in_cm²/s": {"r²SCAN": -20.9, "HSE06": -20.6, "DD-PBE0": -20.7, "HISS": -21.7, "HSE06, relaxed": -20.5}, "range_in_decades": 1.1, "log10_of_D_at_the_edge": {"r²SCAN": -20.9, "HSE06": -20.6, "HISS": -21.7, "HSE06, relaxed": -20.5}, "proton's_over_deuteron's_in_r²SCAN": 3.4}, "200 °C": {"log10_of_D_in_cm²/s": {"r²SCAN": -16.8, "HSE06": -16.5, "DD-PBE0": -16.6, "HSE06, relaxed": -16.5}, "range_in_decades": 0.9, "log10_of_D_at_the_edge": {"r²SCAN": -16.8, "HSE06": -16.5, "HISS": -17.5, "HSE06, relaxed": -16.5}, "proton's_over_deuteron's_in_r²SCAN": 2.5}, "300 °C": {"log10_of_D_in_cm²/s": {"r²SCAN": -14.0, "HSE06": -13.9, "DD-PBE0": -13.9, "HISS": -14.6, "HSE06, relaxed": -13.8}, "range_in_decades": 0.8, "log10_of_D_at_the_edge": {"r²SCAN": -14.0, "HSE06": -13.9, "HSE06, relaxed": -13.8}, "proton's_over_deuteron's_in_r²SCAN": 2.2}, "400 °C": {"log10_of_D_in_cm²/s": {"r²SCAN": -12.1, "HSE06": -12.0, "DD-PBE0": -12.0, "HISS": -12.7, "HSE06, relaxed": -12.0}, "range_in_decades": 0.7, "log10_of_D_at_the_edge": {"r²SCAN": -12.1, "HSE06": -12.0, "HISS": -12.8, "HSE06, relaxed": -12.0}, "proton's_over_deuteron's_in_r²SCAN": 1.9}}, "Arrhenius_fit_of_D": {"activation_energy_eV": {"r²SCAN": 1.47, "HSE06": 1.43, "DD-PBE0": 1.43, "HISS": 1.5, "HSE06, relaxed": 1.42}, "log10_of_D0_in_cm²/s": {"r²SCAN": -1.1, "HSE06": -1.3, "DD-PBE0": -1.3, "HISS": -1.5, "HSE06, relaxed": -1.3}}, "notes": ["The defect was undone at 56 minima of charge +1, and gains of up to 0.09 eV were added back at 34 of all 391.", "At 1 of these sites and saddles the modes failed, or didn't suit a minimum or a saddle, so the others' stand in."], "run_times": ["rough r²SCAN relaxations of a search, in our DFT code, 62 runs (168 atoms): 49 to 238 s each on 4 vCPUs (AMD EPYC, Intel Xeon).", "rough r²SCAN searches for saddles, from guesses or nudged elastic bands, with their descents, in our DFT code, 150 runs (169 atoms): 707 to 5,035 s each on 4 vCPUs (AMD EPYC, Intel Xeon).", "rough r²SCAN searches for saddles, from guesses or nudged elastic bands, with their descents, in our DFT code, 18 runs (169 atoms): 53 to 918 s each on 8 vCPUs (AMD EPYC, Intel Xeon).", "r²SCAN relaxation and single point, in our DFT code, 5 runs (169 atoms): 13 to 20 s each on one H200.", "single points in HSE06, DD-PBE0, HISS, with the search for lower states, in our DFT code, 17 runs (169 atoms): 39 to 81 s each on one H200.", "HSE06 relaxation and single point, in our DFT code, 5 runs (169 atoms): 23 to 35 s each on one H200.", "the whole cell's rough r²SCAN force constants, by finite differences, in our DFT code, 17 runs (169 atoms): 131 to 169 s each on one H200.", "r²SCAN saddle search and single point, in our DFT code, 12 runs (169 atoms): 13 to 22 s each on one H200.", "HSE06 saddle search and single point, in our DFT code, 12 runs (169 atoms): 34 to 48 s each on one H200.", "the molecule H₂ in each method, in our DFT code (2 atoms): 47 s on one H200.", "r²SCAN saddle search and single point, in our DFT code, 5 runs (169 atoms): 223 to 342 s each on 8 vCPUs (AMD EPYC, Intel Xeon).", "single points in HSE06, DD-PBE0, HISS, with the search for lower states, in our DFT code, 5 runs (169 atoms): 43 to 71 s each on one H100.", "HSE06 saddle search and single point, in our DFT code, 5 runs (169 atoms): 39 to 105 s each on one H100.", "the whole cell's rough r²SCAN force constants, by finite differences, in our DFT code, 5 runs (169 atoms): 142 to 191 s each on one H100."]}